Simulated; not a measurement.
{"material": "amorphous Si₅₀Ba₂₅P₂₅ oxide", "nominal_atomic_percent": {"Ba": 8.7, "O": 65.22, "P": 8.7, "Si": 17.39}, "how_its_cells_were_made": "The learned potential PET-MAD-S 1.6 cooled 6 melts of about 100 atoms (starting temperature 4000 to 4400 K) at 88 to 96 K/ps, with its pressure corrected to DFT's, to 45% of their starting temperature, and then to 300 K in a few ps. VASP, in r²SCAN+rVV10 without spin, then relaxed each glass's atoms and volume at 0 K. Springs kept the hot anions from pairing. So fast a quench leaves more disorder than a real glass has, and the composition may really crystallise or unmix.", "cell": "Number 1 of 6. One cell's values scatter about the glass's.", "atoms_in_the_cell": {"Ba": 9, "O": 63, "P": 8, "Si": 17}, "structure": {"method": "A learned potential's quench, last relaxed in r²SCAN+rVV10 by our DFT code.", "cubic_cell_side_angstrom": 11.302, "positions_angstrom": {"Ba": [[10.82, 4.4, 2.77], [1.79, 7.76, 5.85], [5.37, 8.99, 8.57], [5.9, 1.58, 7.37], [11.08, 8.96, 0.74], [5.51, 10.01, 4.4], [2.59, 1.58, 2.59], [3.95, 6.65, 0.44], [8.54, 0.54, 1.02]], "O": [[3.56, 5.04, 7.71], [0.02, 4.23, 0.02], [4.5, 11.12, 0.79], [6.36, 1.23, 4.61], [6.02, 1.72, 0.5], [1.69, 10.83, 6.22], [1.28, 2.22, 10.18], [1.12, 4.02, 7.63], [0.88, 6.72, 0.27], [6.36, 7.63, 1.03], [8.11, 8.11, 6.57], [8.51, 8.92, 0.5], [8.22, 7.85, 2.8], [8.23, 1.92, 6.16], [2.37, 0.56, 8.32], [4.47, 1.04, 9.88], [7.59, 2.68, 9.76], [4.05, 5.7, 4.29], [6.48, 10.98, 10.44], [6.92, 10.41, 6.91], [6.33, 6.94, 4.16], [9.04, 5.81, 7.33], [1.29, 2.13, 5.83], [9.55, 10.07, 7.52], [3.02, 10.42, 3.74], [7.76, 5.44, 2.69], [2.26, 4.51, 2.96], [9.73, 3.57, 8.52], [5.93, 4.29, 11.06], [5.88, 3.65, 2.24], [8.74, 1.12, 3.79], [5.71, 5.68, 6.43], [2.14, 4.7, 5.44], [8.13, 5.24, 9.73], [10.7, 7.53, 6.06], [4.49, 7.93, 5.76], [3.83, 8.34, 2.57], [2.35, 0.18, 10.81], [7.67, 3.33, 4.17], [2.7, 9.34, 7.9], [4.16, 11.03, 6.77], [6.01, 4.14, 8.42], [3.23, 2.84, 8.94], [8.71, 6.34, 4.75], [3.73, 3.01, 0.74], [8.52, 3.17, 1.65], [3.83, 3.14, 4.41], [10.69, 10.63, 9.68], [10.06, 10.51, 2.63], [0.32, 2.12, 1.49], [8.96, 0.89, 8.68], [1.39, 8.49, 3.29], [1.99, 5.14, 9.8], [10.04, 2.07, 10.67], [11.09, 0.73, 7.55], [10.72, 5.91, 9.43], [10.9, 4.1, 5.27], [3.67, 9.01, 10.66], [2.22, 9.94, 1.45], [6.9, 9.9, 2.15], [5.26, 6.56, 9.05], [8.76, 10.1, 4.98], [10.95, 0.28, 4.91]], "P": [[2.8, 10.73, 7.35], [7.72, 1.86, 4.76], [10.13, 11.16, 8.43], [5.39, 0.52, 11.01], [7.74, 6.65, 3.62], [2.64, 9.22, 2.86], [3.1, 4.43, 4.21], [7.38, 8.64, 1.45]], "Si": [[2.45, 4.2, 8.55], [7.45, 3.79, 2.61], [5.09, 6.57, 5.23], [0.18, 2.6, 11.29], [0.9, 3.74, 6.04], [0.57, 0.72, 6.11], [3.18, 10.27, 0.16], [9.26, 6.98, 6.24], [8.29, 9.73, 6.5], [5.27, 3.2, 0.8], [9.14, 2.36, 9.38], [9.68, 11.05, 4.04], [2.67, 1.43, 9.72], [9.45, 5.18, 8.74], [5.12, 5.45, 7.94], [6.91, 4.18, 9.78], [0.58, 5.56, 10.54]]}}, "density": {"method": "The volume that VASP's r²SCAN+rVV10 gave after the learned potential's quench.", "known_error": "It was 4% from the measured density (root mean square) in 45 oxide glasses and dense films.", "g_per_cm3": 3.41}, "thermal_conductivity": {"method": "Calculated by the harmonic theory of Allen and Feldman, in r²SCAN+rVV10 without spin, by our plane-wave PAW DFT code. That relaxed the cell's atoms again at its volume, to 0.003 eV/Å, and found its force constants by perturbation theory, at 500 eV and Γ. They were interpolated to 4×4×4 wavevectors, with the long-ranged forces of the Born charges. A mode's diffusivity sums its couplings to the others by the heat flux, and we gave that sum's delta function a Gaussian's standard deviation of 1.4 meV, which is four spacings of the lower half of the modes. The modes have Bose–Einstein statistics, and the structure is frozen at every temperature. Anharmonicity, the long free paths of sound waves, any electrons' heat and a film's interfaces are left out.", "known_error": "It usually reads low, and it failed its check on films. For about 55 bulk oxide glasses at room temperature, it gave a median 0.8 of the measured value, and 0.65 to 1.1 for eight in ten. About a quarter of those were measured as diffusivities, which we multiplied by our own heat capacities. For 19 oxide and nitride films the median was 0.8 too, but that range was 0.5 to 1.6, and it predicted the changes between one laboratory's films no better than assuming none. In–Zn and In–Ga–Zn oxides read 0.45 to 0.75, and no oxide of Hf or Zr could be checked. Other temperatures are nearly unchecked, and the cold values can be much lower still, as Si₃N₄'s was at 100 K.", "cautions": ["Some of these results are doubtful; see the notes after them."], "at_300_k_w_per_m_k": 0.497, "along_x_y_and_z_at_300_k_w_per_m_k": [0.52, 0.49, 0.482], "by_temperature_w_per_m_k": {"100 K": 0.294, "150 K": 0.37, "200 K": 0.424, "250 K": 0.465, "300 K": 0.497, "400 K": 0.545, "500 K": 0.576, "600 K": 0.598}, "notes_on_the_results": {"cautions": ["In this cell, some interpolated modes away from Γ are imaginary, and are left out."]}}, "dielectric_response": {"method": "Perturbation theory in r²SCAN+rVV10 by our DFT code, on a shifted 2×2×2 mesh, with the ions' part from the harmonic modes at Γ. One soft mode can dominate that part in a cell.", "known_error": "These weren't themselves checked against measurements. In 356 oxide cells both constants were a median 2% above those of a method in VASP, whose static constant erred by about 25% against measured oxides. That one was 1.6 to 1.8 times too high for five of nine films with much La or Zr, and only 0.4 to 0.6 of the four highest measured constants, those of Nb₂O₅, SrTa₂O₆, LaLuO₃ and a bismuth borate.", "electronic_dielectric_constant": 2.53, "static_dielectric_constant": 7.84, "mean_born_charges_e": {"Ba": 2.63, "O": -1.68, "P": 3.37, "Si": 3.26}}, "run_times": ["r²SCAN+rVV10 relaxation, perturbation theory with a field and Allen–Feldman sums in our DFT code (97 atoms): 518 s on 16 vCPUs (AMD EPYC)."]}